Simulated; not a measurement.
{"formula": "Co(BF4)2", "space_group": "C2/c", "property": "band gap", "method": {"name": "HSE06, without phonons or spin–orbit coupling", "program": "dft", "known_error": "In our tests on 44 magnetic insulators of 3d metals, HSE06 missed the measured gap, mostly an edge of absorption, by 0.7 eV on average, and was usually too wide."}, "notes": ["Excitations within a partly filled d shell can absorb light far below this gap.", "Coordinates of k are in the reciprocal axes of the conventional cell.", "The remaining notes are on the crystal's structure and ground state.", "r²SCAN+U+rVV10 can choose the wrong magnetic order, or give one to a crystal that really has none."], "caution": "The crystal's structure or ground state is in some doubt; see the notes after the results.", "values": {"band_gap_eV": 5.5, "gap_type": "direct", "valence_top_at": "Γ", "conduction_bottom_at": "Γ", "least_direct_gap_eV": 5.5, "sizes_of_the_largest_moments_within_atomic_spheres_μB": {"Co": 2.65}}, "structure": {"cell": {"a": 12.194, "b": 6.356, "c": 8.744, "beta": 132.51}, "sites": [["Co", "4e", 0, 0.0322, 0.25], ["B", "8f", 0.0896, 0.2585, 0.0351], ["F", "8f", 0.0599, 0.2053, 0.6436], ["F", "8f", 0.1064, 0.2345, 0.2125], ["F", "8f", 0.1303, 0.451, 0.0272], ["F", "8f", 0.1713, 0.0948, 0.0366]], "relaxed_in": "r²SCAN+U+rVV10 (U = 2.3 eV on Co)", "starting_structure": "a calculated one from the Alexandria database"}, "ground_state": {"method": "r²SCAN+U+rVV10", "program": "dft", "energy_above_hull_meV_per_atom": 11, "band_gap_eV": 4.33, "magnetic_order": "ferromagnetic", "kind_of_order_is_decided_in_this_method": false}, "notes_on_the_results": {"notes": ["Both edges belong to the minority spin.", "The valence bands are as high at the zone-boundary point k = (1, 0, 0), to within 0.01 eV.", "The remaining notes are on the crystal's structure and ground state.", "Started from a learned potential's guess instead, DFT relaxes the crystal into another form, with space group C2/c and 10.73 Å³ per atom, which is 33 meV per atom lower, and which the energy above the hull doesn't count.", "The magnetic order is undecided, since the lowest states are too close to rank with confidence.", "The gap depends on the order: in r²SCAN+U+rVV10 and on the same k-points, another state, with opposed spins and no net moment, has a gap that is 0.06 eV wider."]}, "run_times": {"this_property": ["HSE06 single point with band energies (22 atoms, 3×3×3 k-mesh, bands at 5 k-points, spin-polarised): 38 s on 16 vCPUs (AMD EPYC)."]}}